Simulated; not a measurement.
{"formula": "CrB2", "space_group": "P6/mmm", "property": "sound speeds, the Debye temperature, and rough estimates of the thermal conductivity", "method": {"name": "Christoffel's equation for sound, starting from the crystal as relaxed in r²SCAN+D4", "program": "dft", "run_in": "r²SCAN+D4", "by_quantity": ["Debye temperature, longitudinal speed of sound, transverse speed of sound: r²SCAN+D4, from the elastic constants"], "in_general": "The elastic constants, from strained cells in the ground state's own method, give the speeds and the Debye temperature. Cahill's model gives the conductivity of a glass, and Slack's formula a rough one for the crystal, with no scattering calculated and the anharmonicity guessed from Poisson's ratio. In our test on 51 measured crystals, with r²SCAN's elastic constants, Slack's was typically off by a factor of 2.6, either way. The ground state's own program gives the stresses. Our own scripts fit the elastic constants to them, and apply the published formulas."}, "structure": {"cell": {"a": 2.955, "c": 3.062}, "sites": [["Cr", "1a", 0, 0, 0], ["B", "2d", "1/3", "2/3", 0.5]], "relaxed_in": "r²SCAN+D4", "starting_structure": "a measured one from the Crystallography Open Database"}, "values": {"longitudinal_sound_speed_of_a_polycrystal_in_km/s": 9.83, "shear_sound_speed_of_a_polycrystal_in_km/s": 6.25, "Debye_mean_of_the_sound_speeds_in_km/s": 6.8, "highest_sound_speed_in_any_direction_in_km/s": 10.97, "lowest_sound_speed_in_any_direction_in_km/s": 5.44, "acoustic_impedance_of_a_polycrystal_in_MRayl": 51.9, "Debye_temperature_from_the_elastic_constants_in_K": 1024, "least_lattice_thermal_conductivity_at_300_K_by_Cahill's_model_in_W/(m_K)": 1.87, "lattice_thermal_conductivity_at_300_K_by_Slack's_formula_in_W/(m_K)": null}, "notes_on_the_results": {"notes": ["Sound, from the elastic constants by the DFT code's r²SCAN+D4: in a polycrystal 9.83 km/s lengthwise and 6.25 in shear, from a bulk modulus of 235 GPa, a shear modulus of 206 GPa and a density of 5.28 g/cm³. Its acoustic impedance is 51.9 MRayl.", "The three waves' speeds in km/s are 10.97, 7.16 and 5.44 along a; 8.87, 5.44 and 5.44 along c. Over all directions they range from 5.44 to 10.97.", "Debye temperature: 1024 K, from a mean speed of 6.80 km/s, which is over the single crystal's directions and weights the slowest waves most.", "Cahill's model gives 1.87 W/(m K) at 300 K for the conductivity that its lattice would have as a glass, which is roughly the least that it could have.", "In r²SCAN+D4 it is a metal, whose electrons carry and scatter heat, so Slack's estimate is left out.", "A scan of these strained cells with the program dftd4 found no sharp step in D4."]}, "run_times": {"this_calculation": ["r²SCAN+D4 relaxation in a fixed cell for the elastic constants, 7 runs (6 atoms, 6,578 k-points, spin-polarised): from 36 s (3 steps) to 2.5 min (4 steps) on 16 vCPUs (AMD EPYC), summing to 12 min.", "dftd4, D4 dispersion coefficients under strain (6 atoms): 1 s on 4 vCPUs (AMD EPYC).", "Together these used 3.2 vCPU-hours."]}}